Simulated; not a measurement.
{"formula": "Ca2AuN", "space_group": "R3m", "property": "relaxed structure and formation energy", "method": {"name": "r²SCAN", "program": "our DFT code", "known_error": "On compounds other than oxides and halides in our tests, it missed measured formation enthalpies by 0.06 eV per atom and volumes by 1.6% on average. Its competing phases and elements may have used any of our builds. Put on one zero, their energies agreed within 0.13 meV per atom in nine of ten, but about one magnetic run in fifty ended in another state."}, "notes": ["A learned potential took the relaxation's first steps, and DFT finished it. No distortion of lower symmetry was looked for, except any that an order of spins or orbitals brings, so the crystal may be unstable against one.", "The values with spin–orbit coupling rest on a further run, with no atom moved. All the others leave it out. In our tests on six compounds, our DFT code and VASP differed by 0.01 eV per atom on average in the coupling's effect on the formation energy.", "The hull is built from a list of measured and predicted phases of these elements, in the same method. Most of those were relaxed by a learned potential and then loosely by DFT, which in a few left the potential's cell as it was.", "In our tests the cohesive energies of 22 transition metals missed by 0.4 eV per atom on average, and a compound carries its elements' errors in proportion.", "A label such as Ca1 counts that element's sites, in the structure's order.", "The formation energy is relative to fcc Ca, fcc Au and N₂ molecules.", "With spin–orbit coupling a gap in r²SCAN is usually too narrow, so it needn't be nearer the real one than the gap without."], "structure": {"cell": {"a": 3.621, "c": 21.255}, "sites": [["Ca", "3a", 0, 0, 0], ["Ca", "3a", 0, 0, 0.2167], ["Au", "3a", 0, 0, 0.4414], ["N", "3a", 0, 0, 0.6074]], "relaxed_in": "r²SCAN", "before_relaxation": {"source": "a calculated one from the Alexandria database", "space_group": "R3m", "cell": {"a": 3.643, "c": 21.576}, "sites": [["Ca", "3a", 0, 0, 0], ["Ca", "3a", 0, 0, 0.2177], ["Au", "3a", 0, 0, 0.4418], ["N", "3a", 0, 0, 0.608]]}}, "values": {"formation_energy_eV_per_atom": -0.896, "energy_above_hull_meV_per_atom": 24, "cohesive_energy_eV_per_atom": 3.99, "band_gap_eV": 0.91, "gap_is_direct": false, "least_direct_gap_eV": 1.01, "density_g_per_cm3": 6.01, "volume_Å3_per_atom": 20.11, "magnetic_order": "none", "formation_energy_with_spin_orbit_eV_per_atom": -0.872, "band_gap_with_spin_orbit_eV": 0.79, "least_direct_gap_with_spin_orbit_eV": 0.9, "dimensions_of_bonding": 3, "is_polar": true, "nearest_neighbours_Å": {"Ca–N": 2.42, "Ca–Au": 3.11}, "neighbours": {"Ca1": "3 N at 2.44 Å and 3 Au at 3.11 Å", "Ca2": "3 N at 2.42 Å and 3 Au at 3.12 Å", "Au": "6 Ca (3 at 3.11 and 3 at 3.12 Å)", "N": "6 Ca (3 at 2.42 and 3 at 2.44 Å) [NCa₆ octahedron, angles 84 to 97°]"}, "shortest_distances_of_other_pairs_Å": {"Ca–Ca": 3.24, "Au–Au": 3.62}, "lowest_mixture_of_other_formulas": [{"formula": "Ca3N2", "space_group": "Ia-3", "share_of_atoms": 0.5, "formation_energy_eV_per_atom": -0.953, "structure_is_from": "the Materials Project"}, {"formula": "Ca3Au5", "space_group": "P-62m", "share_of_atoms": 0.4, "formation_energy_eV_per_atom": -0.8, "structure_is_from": "Alexandria"}, {"formula": "CaN", "space_group": "C2/m", "share_of_atoms": 0.1, "formation_energy_eV_per_atom": -0.856, "structure_is_by_analogy": true}], "energy_above_that_mixture_meV_per_atom": -14}, "measured": ["Measured on Ca2AuN (Cmcm): volume 19.89 Å³/atom (diffraction)."], "notes_on_the_results": {"notes": ["Through its 3 N, each Ca shares edges with 3 Ca, and corners with 9 Ca (Ca–N–Ca 96 to 179°). That count leaves out Au.", "The crystal lies 24 meV per atom above another structure of this formula, a measured one (COD 1510065) in space group Cmcm. That structure has a formation energy of −0.920 eV per atom and 19.7 Å³ per atom, and is listed with 8 atoms in its primitive cell. On its own mesh of k-points, that structure's gap is zero in r²SCAN.", "No moments survive from a start with parallel spins.", "The band gap is indirect, from a point near k = (0.29, 0.31, 1.44) to the zone-boundary point k = (0, 0.5, 1). The least direct gap lies at the zone-boundary point k = (0, 0.5, 1). Here k is in the reciprocal axes of the conventional cell.", "At its size, the gap in r²SCAN is typically 20 to 40% too narrow, by our tests, and can be under half the real one."]}, "run_times": {"relaxation_and_ground_state": ["The learned potential PET-MAD, first guess at the structure, which DFT may not use (4 atoms): 12 s on 4 vCPUs (AMD EPYC).", "Our DFT code, r²SCAN single point, 4 runs (4 atoms): from 6 s (196 k-points) to 8 s (500 k-points) on 4 vCPUs (AMD EPYC), summing to 28 s.", "Our DFT code, r²SCAN relaxation (4 atoms, 256 k-points, 4 steps): 7 s on 4 vCPUs (AMD EPYC).", "Our DFT code, r²SCAN single point with band energies, 3 runs (4 atoms, 338 k-points): from 7 s (bands at 15 k-points) to 13 s (bands at 157 k-points) on 4 vCPUs (AMD EPYC), summing to 28 s.", "Our DFT code, r²SCAN+SOC single point with band energies (4 atoms, 196 k-points, bands at 10 k-points): 11 s on 4 vCPUs (AMD EPYC).", "Our DFT code, r²SCAN+SOC single point with band energies (4 atoms, 196 k-points, with a search for the band edges over many further k-points): 7 s on 16 vCPUs (AMD EPYC).", "Together these used 7.6 vCPU-minutes."]}}